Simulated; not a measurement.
{"fragment": "Al(C2H5)2(acac)", "formula": "AlC9H17O2", "abbreviations": {"acac": "acetylacetonate, C5H7O2"}, "face": "RuAl(110)", "about": "Part of a network of reactions for the thermal atomic layer deposition of RuAl on itself. The slab was cut from the crystal at rev-vdW-DF2's lattice (a = 2.993 Å), and is 6.3 Å thick, with its lowest 50% of atoms held and Al and Ru outermost. In rev-vdW-DF2 its surface energy is 42% above that of the lowest face that was tried, (100), at chemical potentials midway between those of the film's equilibria with its two neighbouring solids. In rev-vdW-DF2's tests of this slab with Cl, CO and an adatom, a finer k-mesh than the energies' moved an energy of adsorption by up to 0.007 eV (0.4%), a wider cell (where the site was the same) by 0.01 eV (0.6%), and more held layers by 0.05 eV (2.7%), where the percentages are of those energies' mean size. The clean slab has no moment in rev-vdW-DF2, but r²SCAN+rVV10 has a magnetic state that is 1 meV an atom lower, which isn't used.", "method": "Plane-wave PAW DFT. rev-vdW-DF2 made the structures and vibrations, from starts that learned potentials proposed, and r²SCAN+rVV10, optB88-vdW and RPBE are single points on those structures. optB88-vdW is close kin to rev-vdW-DF2, so their agreement shows little, and RPBE has no dispersion, so it binds large fragments too weakly. A star marks what is adsorbed. Each fragment is alone in its cell on a clean face, where a film that grows is crowded and rough. Energies are electronic, with no zero-point energy unless they say so. The slab is Al56Ru56, with its lowest 56 atoms held, in a cell of 1.77 nm² by 25 Å, with a dipole correction. Its k-mesh is 2×2 shifted for structures and 3×3 shifted for energies, which are extrapolated from a Gaussian smearing of 0.2 eV. Each energy had a search for lower electronic states. rev-vdW-DF2's also tested for a magnet, and the other methods have spin only where it found one. Free molecules and solids were relaxed in rev-vdW-DF2 too, in cells and meshes of their own, and each method has one cutoff for them and the slab. Atoms count as bonded within 1.22 times the sum of their covalent radii plus 0.1 Å, and hollows of different stacking aren't told apart. Wavenumbers are with the slab held still, so by the reduced mass the stretch of a bond to one of its atoms is too low, by up to about half where that atom is much the lighter.", "search": "The learned potential PET-MAD relaxed 112 starts, which were made by docking it at random sites. It then tried 96 changes to the lowest. Another learned potential relaxed 144 more starts. DFT relaxed 6 of the proposed structures. Its state came from none of those searches' starts, but from a second search or a saddle's descent.", "known_errors": ["Against 9 binding energies of H, O and small molecules on Ru, Rh and Ir, derived from measurements, the mean absolute error was 0.33 eV (29% of the mean size) in rev-vdW-DF2, 0.49 (43%) in r²SCAN+rVV10, 0.33 (29%) in optB88-vdW and 0.29 (25%) in RPBE. In rev-vdW-DF2, all of them were too strong. RPBE's error is mostly that of NH₃ and two alkanes, which it binds too weakly or not at all. In rev-vdW-DF2, 7 differences between them of over 0.2 eV (0.61 on average) were 25% off, and 100% had the right sign. So rev-vdW-DF2 missed our pass mark (0.2 eV and 25%, with differences under 50% off and 85% right in sign). Trends between faces are barely tested. No measured case had a halogen, a precursor or a large ligand, or was on Mo or a compound.", "In all 26 whole reactions that were checked against tabulated enthalpies (of metal halides, carbonyls and RuO₄), all four methods put the way from the gaseous precursor to the film too far uphill, by a mean 1.6 to 1.9 eV a molecule (47% to 57% of the mean size). Their spread doesn't show this error, and how it's shared among the steps is unknown.", "A random 75 early fragments were searched again, about three times as hard and from another seed. In rev-vdW-DF2 that found a state over 0.1 eV lower (3% of a mean formation energy) in 6 of them, by at most 0.8 eV. The larger ones among them had had about 50 to 65 starts on PET-MAD, where later ones have 112."], "first_starts_that_became_something_else_on_PET-MAD": {"Al(C2H5)(acac)* + C2H5*": 20, "Al(CH3C(O)CC(CH3)O)(C2H5)2* + H*": 7, "Al(CH3C(O)CHC(CH2)O)(C2H5)* + C2H5* + H*": 1, "Al(CH3C(CH)O)(CH3CO)(C2H5)2*": 1}, "adsorption_energy_eV": {"reaction": "Al(C2H5)2(acac)(g) → Al(C2H5)2(acac)*", "rev-vdW-DF2": -2.54, "r²SCAN+rVV10": -2.81, "optB88-vdW": -2.41, "RPBE": 0.17, "range": "2.98 eV, 150% of their mean size (0.40 eV without RPBE)", "signs": "differ, but only by RPBE's"}, "formation_energy_eV": {"reaction": "Al(solid) + 9 CH4(g) + 2 H2O(g) → Al(C2H5)2(acac)* + 11.5 H2(g)", "rev-vdW-DF2": 3.7, "r²SCAN+rVV10": 4.33, "optB88-vdW": 3.43, "RPBE": 7.89, "range": "4.46 eV, 92% of their mean size (0.90 eV without RPBE)", "signs": "agree"}, "desorption": {"about": "Whole, by detailed balance with an ideal gas, assuming that every collision sticks with no barrier, on 15 sites a nm². It may react sooner. The adsorbate's atoms vibrate harmonically on a rigid slab, with imaginary modes and those under 50 cm⁻¹ raised to that, which understates the entropy of what is loosely bound.", "°C": [200, 300, 400], "rev-vdW-DF2_zero_point_change_on_adsorbing_eV": -0.05, "free_energy_of_adsorption_at_10_Pa_eV": {"rev-vdW-DF2": [-0.91, -0.56, -0.22], "r²SCAN+rVV10": [-1.19, -0.84, -0.5], "optB88-vdW": [-0.79, -0.44, -0.1]}, "log10_rate_constant_per_s": {"rev-vdW-DF2": [-5.9, -1.2, 2.0], "r²SCAN+rVV10": [-8.9, -3.6, 0.0], "optB88-vdW": [-4.6, -0.1, 3.0], "range": [4.3, 3.5, 3.0]}, "unbound_at_this_structure_or_too_weakly_bound_for_a_rate_in": ["RPBE"]}, "in_rev-vdW-DF2": {"bonded": "Al to 2 Al and 2 Ru; C to 1 Ru (×4); O to 2 Al and 1 Ru; O to 1 Al", "bonds_to_the_slab_Å": {"Al1–Ru(s)": [2.55, 2.58], "Al1–Al(s)": [2.73, 3.11], "C9–Ru(s)": [2.31], "C20–Ru(s)": [2.11], "O21–Al(s)": [1.97, 2.22], "O21–Ru(s)": [2.21], "C22–Ru(s)": [2.19], "C24–Ru(s)": [2.29], "O29–Al(s)": [1.95]}, "own_bonds_Å": {"Al1–C2": 1.99, "C2–C5": 1.53, "Al1–C9": 2.23, "C9–C12": 1.54, "C16–C20": 1.51, "C20–O21": 1.41, "C20–C22": 1.49, "C22–C24": 1.43, "C24–C25": 1.51, "Al1–O29": 1.88, "C24–O29": 1.41}, "bader_charge_e": -1.0, "bader_charges_e": {"Al1": 2.13, "C2": -0.63, "C5": 0.03, "C9": -0.46, "C12": 0.03, "C16": 0.03, "C20": 0.36, "O21": -1.27, "C22": -0.13, "C24": 0.35, "C25": 0.04, "O29": -1.43}, "work_function_eV": {"clean": 4.91, "with_it": 4.39}, "d_band_centre_of_the_bonded_atoms_when_clean_eV": -0.83, "largest_move_of_a_slab_atom_Å": 0.23, "wavenumbers_cm-1": "46 69 79 92 108 138 140 148 151 179 182 196 212 216 220 227 249 256 258 283 290 314 338 359 375 418 448 502 505 513 550 569 577 601 764 815 855 880 901 921 935 954 980 984 992 1004 1015 1099 1120 1154 1159 1176 1188 1214 1218 1339 1355 1357 1361 1389 1393 1402 1413 1417 1423 1428 1434 1435 1442 1447 2787 2902 2904 2904 2909 2910 2929 2950 2965 2968 2968 2974 2978 2987 2987 3025 3033", "poses_and_their_eV_above_it_on_the_structures_mesh": [["Al to 2 Al and 2 Ru; C to 1 Ru (×4); O to 2 Al and 1 Ru; O to 1 Al", 0.0], ["Al to 1 Al and 2 Ru; C to 1 Ru (×4); O to 2 Al and 1 Ru; O to 1 Al", 0.08], ["Al to 2 Al and 1 Ru; C to 2 Ru; H to 1 Ru (×2); C to 1 Ru (×4); O to 1 Al (×2)", 0.2], ["Al to 1 Al; H to 1 Ru; C to 1 Al and 1 Ru; O to 1 Al (×2); C to 1 Ru (×2)", 0.42], ["H to 1 Ru (×3); C to 1 Ru (×3); O to 1 Al (×2)", 0.43], ["Al to 1 Al; H to 1 Ru; C to 1 Ru (×3); O to 1 Al; O to 1 Ru", 0.46]], "structure_Å": "Al1 0.00 0.00 2.05; C2 -1.13 0.13 3.68; H3 -0.47 0.49 4.49; H4 -1.40 -0.91 3.95; C5 -2.40 0.98 3.63; H6 -2.89 1.06 4.62; H7 -3.15 0.56 2.94; H8 -2.21 2.02 3.29; C9 1.65 1.43 2.46; H10 2.74 1.56 2.33; H11 1.65 0.57 3.18; C12 1.08 2.66 3.19; H13 1.45 3.59 2.72; H14 -0.02 2.72 3.15; H15 1.38 2.68 4.25; C16 4.03 -2.00 3.05; H17 3.28 -1.23 3.28; H18 4.18 -2.62 3.96; H19 4.98 -1.51 2.80; C20 3.54 -2.87 1.92; O21 4.54 -3.70 1.36; C22 2.27 -3.62 2.09; H23 2.35 -4.56 2.67; C24 1.00 -2.96 2.16; C25 -0.06 -3.42 3.13; H26 -1.06 -3.09 2.83; H27 -0.06 -4.52 3.20; H28 0.16 -2.99 4.12; O29 1.05 -1.56 1.99; Al(s) -1.13 2.03 -0.02; Al(s) 1.30 -1.37 0.07; Ru(s) 1.30 1.24 0.19; Ru(s) -1.25 -0.55 -0.11; Ru(s) 3.73 -2.23 -0.08; Al(s) 6.23 -3.14 0.03; Al(s) 3.79 -4.93 0.03; Ru(s) 1.34 -4.01 0.15"}, "run_times": ["a search for a fragment's poses with the learned potential PET-MAD (141 atoms): 2,121 s on 16 vCPUs (Intel Xeon).", "relaxations with a learned potential, and not DFT (141 atoms): 21 s on one shared H100.", "rev-vdW-DF2 relaxation of a slab, 7 runs (112 to 141 atoms): 59 to 703 s each on 16 vCPUs (AMD EPYC, Intel Xeon).", "rev-vdW-DF2 single point on a slab, with a search for lower electronic states, 4 runs (112 to 141 atoms): 43 to 1,091 s each on 16 vCPUs (AMD EPYC, Intel Xeon).", "r²SCAN+rVV10 single point on a slab, with a search for lower electronic states, 2 runs (112 to 141 atoms): 177 to 209 s each on 16 vCPUs (AMD EPYC).", "optB88-vdW single point on a slab, with a search for lower electronic states, 2 runs (112 to 141 atoms): 95 to 302 s each on 16 vCPUs (AMD EPYC, Intel Xeon).", "RPBE single point on a slab, with a search for lower electronic states, 2 runs (112 to 141 atoms): 69 to 85 s each on 16 vCPUs (AMD EPYC, Intel Xeon).", "rev-vdW-DF2 force constants of an adsorbate by finite differences in the DFT code, 5 runs (141 atoms): 860 to 3,665 s each on 16 vCPUs (AMD EPYC, Intel Xeon)."]}